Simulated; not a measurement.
{"subject": "A step of wet etching: the Ge–Si bond of GeF₃–SiH₃, attacked in water by water, with 3 further water molecules", "context": "The cluster is a free molecule that stands for one site of SiGe, with no lattice to hold it. The etchant is met in rinses and every aqueous bath. Clusters and etchants are crossed systematically, so this needn't be a workable etch, and one step's rate isn't a film's etch rate.", "cluster_smiles": "[F][Ge:1]([F])([F])[SiH3:2]", "etchant_smiles": "[OH2:3]", "numbered_atoms": "1 is the centre, 2 leaves it, and 3 or an atom like it attacks. Protons on N, O, S and halogens are free to move, so the names are of the starting forms.", "total_charge": 0, "method": {"search": "A learned potential (OrbMol-v2), with a correction for the solvent that we fitted to DFT, searched at random for the complexes, intermediates and saddles, with protons passing directly or by way of the other molecules. It kept only paths on which the named etchant breaks the named bond, though a water may bind the centre too, and which leave the cluster's other bonds whole. So an attack by another of the molecules, on another bond or on a capping group may be faster. Most of that search ran on a quicker network that we taught to copy the potential, which then refined the lowest. All structures are closed shells, so no path by way of radicals, or of the solid's own electrons and holes, was searched.", "structures_and_vibrations": "B3LYP-D4 in PySCF, in a C-PCM continuum of water with SMD's radii (but at least 2 Å for metals), then converged the lowest candidates, followed each saddle downhill to both its ends by relaxations in short steps, and gave the vibrations, by differences of its forces. Its basis is def2-SVP on H to F, and def2-TZVP on heavier atoms without the main groups' f functions, with diffuse functions on N, chalcogens and halogens. Every structure, vibration and energy here is from DFT or beyond. ", "energies": "Final energies are single points by PySCF, in the def2-TZVPD basis with density fitting, in SMD's continuum of water at 25 °C, with SMD18's radii for Br and I and at least 2 Å for each metal. Elements past Kr have def2's scalar-relativistic core potentials, and there is no other relativity, no spin–orbit coupling and no counterpoise correction. The second continuum is C-PCM, with 1.2 times the van der Waals radii (1.32 Å for H, and at least 2.4 Å for metals) and no surface tensions. The values in a vacuum are on the same structures. There most ions with two or more negative charges don't bind their last electrons, which only the basis holds in. CCSD(T) is a composite estimate of its basis limit in a vacuum, with ωB97M-V's solvation energy added: Hartree–Fock in quadruple zeta, MP2's correlation extrapolated from triple and quadruple zeta (both by PySCF), and Psi4's DLPNO-CCSD(T) less its local MP2 in triple zeta, with its normal cut-offs, but for a tight one on pairs and looser ones on triples. The bases are jun-cc-pV(n+d)Z for H, B to F and Al to Cl, cc-pwCVnZ for the d block, and aug-cc-pwCVnZ less its highest diffuse shell for the heavier p block, with core potentials from Cu on. The d block's outer cores and the heavier p block's d shells are correlated, and other cores are frozen. On 14 small reactions of ours, the local approximation was 0.014 eV (0.6% of their mean size) from canonical CCSD(T) on average, and at most 0.04 eV (3%), and bound every complex a little too weakly.", "charges_and_bond_orders": "Charges, Wiberg's bond orders (both in intrinsic atomic orbitals) and frontier levels are ωB97M-V's in SMD. Atoms are numbered by their lines in that point's own structure, and angles are in degrees.", "free_energies": "A free energy adds to each method's energy the zero-point and thermal terms of a rigid rotor and harmonic oscillator, with Grimme's free-rotor entropy for soft modes, at 1 mol/L. Each state is the lowest arrangement that was found for it, with no symmetry number or entropy of conformers, so values are for one bond. Changes of conformer and of hydrogen bonds, the moves of protons away from an intermediate's centre or within the reactants' and products' complexes, and a metal's uptake of water are all taken to be fast.", "barriers_and_rates": "The barrier is the largest rise in free energy along the path, from the separate reactants, their complex, or any intermediate that is reached before that rise's top. B3LYP-D4, with estimated thermal terms, judges which minima off the path are so reached. But where such a minimum seemed deep enough to raise the barrier, and its way in lay within about 30 kJ/mol of that top, ωB97M-V at 25 °C settles it for all methods. Every method's barrier is along the path that is lowest by ωB97M-V, which needn't be its own lowest. Rates are Eyring's, with no tunnelling or recrossing. The continuum is that of pure water at 25 °C at every temperature, which is a rough stand-in for a hot or concentrated bath, and its own entropy is counted in the energy. Bringing molecules together costs a gas's entropy here, so a barrier from the separate reactants probably grows too fast with temperature, by roughly 15 kJ/mol in 100 K, and these rates give no reliable activation energy."}, "known_errors": "These calculations missed their check against measurements, in every method. On 31 measured rates of molecules in water, ωB97M-V's barriers are 13 kJ/mol (17%) off on average, which is over a hundredfold in rate. It orders 49 of 53 clearly different pairs of molecules' rates rightly, but its differences are about as far off as the measured ones are large. Against 19 etch rates of Si, Ge and their compounds, each taken as one site's barrier, it's 27 kJ/mol (30%) off, and orders only 16 of 21 clear pairs rightly, so it doesn't predict selectivities. Its 22 activation energies are 30 kJ/mol (51%) too low on average. No molecule tested an oxidation, fluoride's attack on Si, or any bond of Si or Ge but Si–O, and nothing tested HfO₂, ZrO₂, a low-k film or any III–V compound but AlN. For bonds of Ge, ωB97M-V rightly makes SiGe slower than Si in TMAH, but with a barrier 40 kJ/mol (46%) too high. That of Ge in H₂O₂ is 57 (83%) too high, which wrongly makes it slower than Si there, though it really etches far faster. In our own tests, three new searches in place of the one, with an earlier and less thorough way of following them up, moved 102 barriers by 4 kJ/mol (6%) on average, 13 of them by over 10, and by at most 26. Converging and vibrating the structures again in a triple-zeta basis on every atom moved 21 smaller cases' barriers by 1.2 kJ/mol (1.4%) on average, and by at most 4. The forces leave out the grid's response. Adding it, on a finer grid, moved 34 structures' free energies by 0.3 kJ/mol on average (0.4% of a typical barrier), and by at most 3.", "separate_reactants": {"about": "The zero of every level is the cluster alone at 1 mol/L, and the etchant together with its waters at 13.8 mol/L, which is pure water's 55.3 shared among such clusters, each in the continuum.", "cluster": {"centre": "Ge2", "centre's_charge": 1.5, "centre's_neighbours": [{"atoms": "Ge2–Si5", "group": "SiH₃, which leaves", "length_ang": 2.409, "bond_order": 0.89, "charge": 0.5}, {"atoms": "Ge2–F1", "group": "F", "length_ang": 1.765, "bond_order": 0.65, "charge": -0.57, "hydrogen_bonds_accepted": 0, "angle_from_the_leaving_atom": 117}, {"atoms": "Ge2–F3", "group": "F", "length_ang": 1.765, "bond_order": 0.65, "charge": -0.57, "hydrogen_bonds_accepted": 0, "angle_from_the_leaving_atom": 117}, {"atoms": "Ge2–F4", "group": "F", "length_ang": 1.765, "bond_order": 0.65, "charge": -0.57, "hydrogen_bonds_accepted": 0, "angle_from_the_leaving_atom": 117}], "highest_filled_eV": -11.655, "lowest_empty_eV": 0.528}, "etchant_with_its_waters": {"molecules": "4 H₂O", "highest_filled_eV": -11.552}}, "mechanism": "associative: the centre takes a new group, and the bond breaks afterwards", "lowest_path_found": [{"point": "the reactants' complex", "molecules": "GeSiH₃F₃ + 4 H₂O", "free_energy_at_25_C_kJ_per_mol": {"ωB97M-V": 9.8, "PBE0-D3(BJ)": 19.2, "r²SCAN-D4": 11.5, "LC-ωPBE-D3(BJ)": 15.9, "ωB97M-V in C-PCM": 5.8}, "energy_without_thermal_terms_by_ωB97M-V_kJ_per_mol": -32.8, "centre": "Ge2", "centre's_charge": 1.44, "centre's_neighbours": [{"atoms": "Ge2–Si5", "group": "SiH₃, which leaves", "length_ang": 2.378, "bond_order": 0.91, "charge": 0.49}, {"atoms": "Ge2–F1", "group": "F", "length_ang": 1.795, "bond_order": 0.59, "charge": -0.6, "hydrogen_bonds_accepted": 0, "angle_from_the_leaving_atom": 112}, {"atoms": "Ge2–F3", "group": "F", "length_ang": 1.788, "bond_order": 0.6, "charge": -0.59, "hydrogen_bonds_accepted": 0, "angle_from_the_leaving_atom": 115}, {"atoms": "Ge2–F4", "group": "F", "length_ang": 1.768, "bond_order": 0.63, "charge": -0.57, "hydrogen_bonds_accepted": 0, "angle_from_the_leaving_atom": 131}], "imaginary_modes_counted_as_real_per_cm": ["14i"]}, {"point": "saddle 1", "what": "Between the two ends of its descents, Ge2–O9 forms, H15 moves from O7 to O8 and H20 moves from O9 to O7.", "unstable_mode_per_cm": "108i", "that_mode_mostly_changes": ["Ge2–O9"], "free_energy_at_25_C_kJ_per_mol": {"ωB97M-V": 54.3, "PBE0-D3(BJ)": 57.2, "r²SCAN-D4": 49.6, "LC-ωPBE-D3(BJ)": 59.6, "ωB97M-V in C-PCM": 58.2}, "energy_without_thermal_terms_by_ωB97M-V_kJ_per_mol": 8.6, "centre": "Ge2", "centre's_charge": 1.47, "centre's_neighbours": [{"atoms": "Ge2–Si5", "group": "SiH₃, which leaves", "length_ang": 2.403, "bond_order": 0.9, "charge": 0.46}, {"atoms": "Ge2–F1", "group": "F", "length_ang": 1.78, "bond_order": 0.62, "charge": -0.56, "hydrogen_bonds_accepted": 1, "angle_from_the_leaving_atom": 107}, {"atoms": "Ge2–F3", "group": "F", "length_ang": 1.783, "bond_order": 0.61, "charge": -0.56, "hydrogen_bonds_accepted": 1, "angle_from_the_leaving_atom": 106}, {"atoms": "Ge2–F4", "group": "F", "length_ang": 1.769, "bond_order": 0.64, "charge": -0.56, "hydrogen_bonds_accepted": 0, "angle_from_the_leaving_atom": 108}, {"atoms": "Ge2–O9", "group": "OH₂", "length_ang": 2.553, "bond_order": 0.17, "charge": -0.76, "hydrogen_bonds_accepted": 0, "angle_from_the_leaving_atom": 177}]}, {"point": "intermediate 1", "what": "an adduct", "molecules": "GeSiH₄OF₃⁻ + H₃O⁺ + 2 H₂O", "free_energy_at_25_C_kJ_per_mol": {"ωB97M-V": 14.8, "PBE0-D3(BJ)": 11.5, "r²SCAN-D4": 0.4, "LC-ωPBE-D3(BJ)": 14.3, "ωB97M-V in C-PCM": 22.1}, "energy_without_thermal_terms_by_ωB97M-V_kJ_per_mol": -43.1, "centre": "Ge2", "centre's_charge": 1.42, "centre's_neighbours": [{"atoms": "Ge2–Si5", "group": "SiH₃, which leaves", "length_ang": 2.391, "bond_order": 0.91, "charge": 0.44}, {"atoms": "Ge2–F1", "group": "F", "length_ang": 1.923, "bond_order": 0.42, "charge": -0.63, "hydrogen_bonds_accepted": 1, "angle_from_the_leaving_atom": 90}, {"atoms": "Ge2–F3", "group": "F", "length_ang": 1.811, "bond_order": 0.56, "charge": -0.57, "hydrogen_bonds_accepted": 1, "angle_from_the_leaving_atom": 121}, {"atoms": "Ge2–F4", "group": "F", "length_ang": 1.876, "bond_order": 0.48, "charge": -0.66, "hydrogen_bonds_accepted": 0, "angle_from_the_leaving_atom": 97}, {"atoms": "Ge2–O8", "group": "OH", "length_ang": 1.826, "bond_order": 0.7, "charge": -0.81, "hydrogen_bonds_accepted": 1, "angle_from_the_leaving_atom": 129}]}, {"point": "saddle 2", "what": "Between the two ends of its descents, Ge2–Si5 breaks and H17 moves from O8 to Si5.", "unstable_mode_per_cm": "1210i", "that_mode_mostly_changes": ["O8–H17", "Si5–H17"], "free_energy_at_25_C_kJ_per_mol": {"ωB97M-V": 189.7, "PBE0-D3(BJ)": 179.8, "r²SCAN-D4": 156.6, "LC-ωPBE-D3(BJ)": 186.4, "ωB97M-V in C-PCM": 192.5}, "energy_without_thermal_terms_by_ωB97M-V_kJ_per_mol": 149.6, "centre": "Ge2", "centre's_charge": 1.65, "centre's_neighbours": [{"atoms": "Ge2–Si5", "group": "SiH₄, which leaves", "length_ang": 2.639, "bond_order": 0.4, "charge": 0.56}, {"atoms": "Ge2–F1", "group": "F", "length_ang": 1.78, "bond_order": 0.6, "charge": -0.58, "hydrogen_bonds_accepted": 0, "angle_from_the_leaving_atom": 107}, {"atoms": "Ge2–F3", "group": "F", "length_ang": 1.829, "bond_order": 0.51, "charge": -0.62, "hydrogen_bonds_accepted": 0, "angle_from_the_leaving_atom": 82}, {"atoms": "Ge2–F4", "group": "F", "length_ang": 1.834, "bond_order": 0.51, "charge": -0.62, "hydrogen_bonds_accepted": 0, "angle_from_the_leaving_atom": 84}, {"atoms": "Ge2–O6", "group": "OH", "length_ang": 1.764, "bond_order": 0.81, "charge": -0.87, "hydrogen_bonds_accepted": 0, "angle_from_the_leaving_atom": 140}], "other_changing_bonds": [{"atoms": "Si5–H17", "length_ang": 1.755, "bond_order": 0.44}, {"atoms": "O8–H17", "length_ang": 1.434, "bond_order": 0.21}]}, {"point": "the products' complex", "molecules": "GeH₂O₂F₃⁻ + SiH₄ + H₃O⁺ + H₂O", "free_energy_at_25_C_kJ_per_mol": {"ωB97M-V": -3.6, "PBE0-D3(BJ)": 5.7, "r²SCAN-D4": -16.1, "LC-ωPBE-D3(BJ)": -4.4, "ωB97M-V in C-PCM": 9.0}, "energy_without_thermal_terms_by_ωB97M-V_kJ_per_mol": -48.7, "centre": "Ge2", "centre's_charge": 1.87, "centre's_neighbours": [{"atoms": "Ge2–Si5", "group": "SiH₄, which leaves", "length_ang": 4.339, "bond_order": 0, "charge": 0.58}, {"atoms": "Ge2–F1", "group": "F", "length_ang": 1.777, "bond_order": 0.61, "charge": -0.58, "hydrogen_bonds_accepted": 0}, {"atoms": "Ge2–F3", "group": "F", "length_ang": 1.817, "bond_order": 0.53, "charge": -0.63, "hydrogen_bonds_accepted": 0}, {"atoms": "Ge2–F4", "group": "F", "length_ang": 1.835, "bond_order": 0.51, "charge": -0.63, "hydrogen_bonds_accepted": 0}, {"atoms": "Ge2–O6", "group": "OH", "length_ang": 1.8, "bond_order": 0.71, "charge": -0.83, "hydrogen_bonds_accepted": 1}, {"atoms": "Ge2–O9", "group": "OH", "length_ang": 1.814, "bond_order": 0.68, "charge": -0.81, "hydrogen_bonds_accepted": 1}]}], "barrier": {"at_25_C_kJ_per_mol": {"ωB97M-V": 189.7, "PBE0-D3(BJ)": 179.8, "r²SCAN-D4": 156.6, "LC-ωPBE-D3(BJ)": 186.4, "ωB97M-V in C-PCM": 192.5}, "range_over_the_methods_kJ_per_mol": 35.9, "that_range_as_percent_of_ωB97M-V's_barrier": 19, "by_ωB97M-V_it_runs": "from the separate reactants to saddle 2", "its_parts_by_ωB97M-V_kJ_per_mol": {"energy_in_a_vacuum": 179.4, "the_continuum": -29.8, "zero_point_energy": -6.1, "thermal_enthalpy": -0.8, "minus_T_times_entropy": 46.9}, "the_same_rise_by_the_structures'_B3LYP-D4_kJ_per_mol": 195.7}, "rates": [{"celsius": 25, "barrier_by_ωB97M-V_kJ_per_mol": 189.7, "log10_of_the_rate_per_second_in_pure_water": {"ωB97M-V": -20.4, "PBE0-D3(BJ)": -18.7, "r²SCAN-D4": -14.6, "LC-ωPBE-D3(BJ)": -19.9, "ωB97M-V in C-PCM": -20.9}}, {"celsius": 80, "barrier_by_ωB97M-V_kJ_per_mol": 198.7, "log10_of_the_rate_per_second_in_pure_water": {"ωB97M-V": -16.5, "PBE0-D3(BJ)": -15.1, "r²SCAN-D4": -11.6, "LC-ωPBE-D3(BJ)": -16.0, "ωB97M-V in C-PCM": -16.9}}, {"celsius": 160, "barrier_by_ωB97M-V_kJ_per_mol": 211.8, "log10_of_the_rate_per_second_in_pure_water": {"ωB97M-V": -12.6, "PBE0-D3(BJ)": -11.4, "r²SCAN-D4": -8.6, "LC-ωPBE-D3(BJ)": -12.2, "ωB97M-V in C-PCM": -12.9}}], "another_path": {"mechanism": "associative: the centre takes a new group, and the bond breaks afterwards", "points": ["the reactants' complex", {"point": "held point 1", "what": "No lower saddle was found for this part, in which Ge2–O8 forms. In its place this is the structure relaxed with Ge2–O8 held apart, from which DFT falls to the bonded side when it's let go.", "force_left_on_that_bond_eV_per_ang": 0.11, "free_energy_at_25_C_kJ_per_mol": {"ωB97M-V": 18.1, "PBE0-D3(BJ)": 25.4, "r²SCAN-D4": 19.8, "LC-ωPBE-D3(BJ)": 21.6, "ωB97M-V in C-PCM": 18.2}, "energy_without_thermal_terms_by_ωB97M-V_kJ_per_mol": -24.8, "centre": "Ge2", "centre's_charge": 1.45, "centre's_neighbours": [{"atoms": "Ge2–Si5", "group": "SiH₃, which leaves", "length_ang": 2.397, "bond_order": 0.9, "charge": 0.49}, {"atoms": "Ge2–F1", "group": "F", "length_ang": 1.766, "bond_order": 0.64, "charge": -0.57, "hydrogen_bonds_accepted": 0, "angle_from_the_leaving_atom": 123}, {"atoms": "Ge2–F3", "group": "F", "length_ang": 1.77, "bond_order": 0.63, "charge": -0.57, "hydrogen_bonds_accepted": 0, "angle_from_the_leaving_atom": 121}, {"atoms": "Ge2–F4", "group": "F", "length_ang": 1.787, "bond_order": 0.6, "charge": -0.59, "hydrogen_bonds_accepted": 0, "angle_from_the_leaving_atom": 111}, {"atoms": "Ge2–O8", "group": "OH₂", "length_ang": 3.456, "bond_order": 0, "charge": -0.83, "hydrogen_bonds_accepted": 0, "angle_from_the_leaving_atom": 63}]}, {"point": "intermediate 2", "what": "an adduct", "molecules": "GeSiH₅OF₃ + 3 H₂O", "free_energy_at_25_C_kJ_per_mol": {"ωB97M-V": 9.9, "PBE0-D3(BJ)": 11.9, "r²SCAN-D4": 3.2, "LC-ωPBE-D3(BJ)": 13.0, "ωB97M-V in C-PCM": 10.9}, "energy_without_thermal_terms_by_ωB97M-V_kJ_per_mol": -41.6, "centre": "Ge2", "centre's_charge": 1.44, "centre's_neighbours": [{"atoms": "Ge2–Si5", "group": "SiH₃, which leaves", "length_ang": 2.398, "bond_order": 0.9, "charge": 0.45}, {"atoms": "Ge2–F1", "group": "F", "length_ang": 1.795, "bond_order": 0.58, "charge": -0.57, "hydrogen_bonds_accepted": 1, "angle_from_the_leaving_atom": 125}, {"atoms": "Ge2–F3", "group": "F", "length_ang": 1.78, "bond_order": 0.61, "charge": -0.58, "hydrogen_bonds_accepted": 0, "angle_from_the_leaving_atom": 127}, {"atoms": "Ge2–F4", "group": "F", "length_ang": 1.84, "bond_order": 0.53, "charge": -0.63, "hydrogen_bonds_accepted": 0, "angle_from_the_leaving_atom": 99}, {"atoms": "Ge2–O8", "group": "OH₂", "length_ang": 2.093, "bond_order": 0.37, "charge": -0.72, "hydrogen_bonds_accepted": 0, "angle_from_the_leaving_atom": 90}]}, {"point": "saddle 3", "what": "Between the two ends of its descents, Ge2–Si5 breaks, H17 moves from O8 to Si5 and H20 moves from O6 to O8.", "unstable_mode_per_cm": "1232i", "that_mode_mostly_changes": ["O8–H17", "Si5–H17"], "free_energy_at_25_C_kJ_per_mol": {"ωB97M-V": 193.1, "PBE0-D3(BJ)": 182.8, "r²SCAN-D4": 160.0, "LC-ωPBE-D3(BJ)": 189.7, "ωB97M-V in C-PCM": 198.3}, "energy_without_thermal_terms_by_ωB97M-V_kJ_per_mol": 152.1, "centre": "Ge2", "centre's_charge": 1.64, "centre's_neighbours": [{"atoms": "Ge2–Si5", "group": "SiH₄, which leaves", "length_ang": 2.628, "bond_order": 0.42, "charge": 0.54}, {"atoms": "Ge2–F1", "group": "F", "length_ang": 1.781, "bond_order": 0.6, "charge": -0.58, "hydrogen_bonds_accepted": 0, "angle_from_the_leaving_atom": 108}, {"atoms": "Ge2–F3", "group": "F", "length_ang": 1.832, "bond_order": 0.51, "charge": -0.62, "hydrogen_bonds_accepted": 0, "angle_from_the_leaving_atom": 81}, {"atoms": "Ge2–F4", "group": "F", "length_ang": 1.834, "bond_order": 0.51, "charge": -0.62, "hydrogen_bonds_accepted": 0, "angle_from_the_leaving_atom": 84}, {"atoms": "Ge2–O6", "group": "OH", "length_ang": 1.761, "bond_order": 0.82, "charge": -0.88, "hydrogen_bonds_accepted": 0, "angle_from_the_leaving_atom": 140}], "other_changing_bonds": [{"atoms": "Si5–H17", "length_ang": 1.768, "bond_order": 0.43}, {"atoms": "O6–H20", "length_ang": 2.964, "bond_order": 0}, {"atoms": "O8–H17", "length_ang": 1.418, "bond_order": 0.22}]}, "the products' complex"], "barrier_at_25_C_kJ_per_mol": {"ωB97M-V": 193.1, "PBE0-D3(BJ)": 182.8, "r²SCAN-D4": 160.0, "LC-ωPBE-D3(BJ)": 189.7, "ωB97M-V in C-PCM": 198.3}}, "net_reaction": {"about": "That bond's reaction with the neutral reagent, between separate molecules in the continuum with no explicit water, each at 1 mol/L but for water, which is pure. Against eight measured equilibria, ωB97M-V's net reactions are 28 kJ/mol (109%) too favourable for the four in which HF replaces a borate's OH, and 6 (47%) off on average for the rest.", "smiles": "O + [F][Ge]([F])([F])[SiH3] >> [OH][Ge]([F])([F])[F] + [SiH4]", "free_energy_at_25_C_kJ_per_mol": {"ωB97M-V": 4.5, "PBE0-D3(BJ)": 13.8, "r²SCAN-D4": 1.9, "LC-ωPBE-D3(BJ)": 7.6, "CCSD(T)": 5.2, "ωB97M-V in C-PCM": 4.0}, "energy_without_thermal_terms_by_ωB97M-V_kJ_per_mol": 21.4}, "other_saddles_or_held_points": {"about": "These are the structures' own B3LYP-D4 energies, with no thermal terms, above the reactants' complex. None is on the paths above.", "list": [{"between": ["the reactants' complex", "an adduct"], "is_a_saddle": true, "energy_kJ_per_mol": 8.4, "changing_bonds_ang": ["Ge–O 2.26", "Ge–O 2.49"]}, {"between": ["the products' complex", "an adduct"], "is_a_saddle": true, "energy_kJ_per_mol": 201.6, "changing_bonds_ang": ["Ge–Si 2.77", "Si–H 1.81", "O–H 1.31"]}]}, "starts_in_the_search": 15497, "series": ["Ge–SiH₃, with F or SiH₃ on the centre, in which what changes is the number of SiH₃ groups on the centre", "Ge–SiH₃, with H or F on the centre, in which what changes is the number of F groups on the centre", "Ge–SiH₃, with OH or F on the centre, in which what changes is the number of F groups on the centre", "MF₃–M′H₃, in which what changes is the elements M and M′", "GeF₃–SiH₃ with each etchant"], "structures_ang": {"the separate cluster": ["F 1.167 -0.779 1.981", "Ge 0.821 0.247 0.587", "F 0.825 1.839 1.349", "F 2.397 0.262 -0.208", "Si -1.084 -0.326 -0.771", "H -0.753 -1.654 -1.324", "H -1.152 0.745 -1.784", "H -2.221 -0.335 0.171"], "the reactants' complex": ["F -1.018 2.502 -2.033", "Ge 0.233 1.448 -1.297", "F 1.529 1.963 -2.416", "F -0.241 -0.062 -2.084", "Si 0.609 1.953 0.997", "O 2.124 -0.217 -0.646", "O 1.064 -2.218 0.851", "O -1.687 -1.982 0.518", "O -1.973 0.754 0.124", "H 0.397 0.715 1.767", "H 2.009 2.425 1.081", "H -0.337 3.029 1.361", "H 2.937 0.086 -0.215", "H 1.788 -0.968 -0.091", "H 1.321 -3.103 0.551", "H 0.086 -2.182 0.734", "H -2.191 -2.326 1.274", "H -1.999 -2.498 -0.243", "H -1.937 -0.222 0.251", "H -2.713 0.903 -0.484"], "saddle 1": ["F 0.699 0.247 1.551", "Ge 0.358 -1.295 0.730", "F 0.110 -1.095 -1.025", "F 1.606 -2.490 1.107", "Si -1.736 -2.090 1.599", "O -2.033 0.791 -1.467", "O 1.974 1.978 -1.445", "O -0.342 2.466 -0.039", "O 2.535 -0.443 -0.297", "H -1.991 -3.393 0.948", "H -1.564 -2.213 3.062", "H -2.743 -1.071 1.232", "H -1.421 0.034 -1.489", "H -2.789 0.477 -0.946", "H 1.118 2.216 -1.006", "H 1.757 1.880 -2.384", "H -1.010 1.920 -0.519", "H -0.082 1.909 0.714", "H 3.187 -0.265 0.398", "H 2.368 0.437 -0.724"], "intermediate 1": ["F -0.495 -0.818 -1.132", "Ge 0.878 0.501 -0.871", "F 1.646 -0.670 0.278", "F 2.192 1.752 -0.392", "Si 1.353 0.440 -3.213", "O -2.427 -1.582 0.515", "O 0.677 -0.936 2.840", "O -0.369 1.487 0.028", "O -1.448 0.240 2.010", "H 2.474 1.352 -3.533", "H 0.118 0.855 -3.918", "H 1.698 -0.960 -3.552", "H -1.776 -1.376 -0.201", "H -1.946 -0.505 1.501", "H 1.174 -0.881 1.996", "H 1.209 -0.444 3.486", "H -1.051 0.813 1.260", "H 0.028 2.327 0.314", "H -0.634 -0.212 2.441", "H -3.301 -1.381 0.143"], "saddle 2": ["F -2.607 -1.459 1.244", "Ge -1.428 -0.685 0.156", "F -2.515 -1.030 -1.273", "F -0.158 -0.771 1.477", "Si 0.012 -2.605 -0.941", "O -1.637 1.065 0.081", "O 0.066 2.455 1.733", "O 0.945 0.050 -1.732", "O 2.094 1.539 0.089", "H -0.192 -2.836 -2.383", "H -0.917 -3.407 -0.111", "H 1.407 -2.739 -0.483", "H 0.077 2.165 2.659", "H -1.046 1.546 0.710", "H 1.423 1.871 0.731", "H -0.061 3.417 1.768", "H 0.067 -0.853 -1.045", "H 1.377 0.636 -1.026", "H 2.713 1.010 0.617", "H 0.381 0.632 -2.270"], "the products' complex": ["F -3.485 1.216 0.878", "Ge -1.881 0.501 0.607", "F -2.258 -0.791 1.828", "F -1.542 1.799 -0.646", "Si 1.665 1.335 -1.752", "O -0.496 1.033 1.625", "O 0.234 -2.373 -0.065", "O 1.325 -0.988 1.675", "O -1.707 -0.793 -0.653", "H 0.976 2.259 -2.685", "H 3.074 1.166 -2.188", "H 1.647 1.901 -0.381", "H -0.063 1.810 1.233", "H 1.322 -1.425 2.542", "H 0.992 0.016 -1.762", "H 0.835 -2.464 -0.826", "H 0.743 -1.806 0.700", "H 0.711 -0.211 1.757", "H -0.557 -1.791 -0.365", "H -1.534 -0.393 -1.522"], "held point 1": ["F 1.619 -0.322 1.303", "Ge 0.680 -1.704 0.732", "F 1.947 -2.842 0.249", "F 0.349 -2.429 2.332", "Si -1.338 -1.492 -0.544", "O -0.439 2.469 0.980", "O 0.352 1.987 -1.606", "O -1.788 0.319 2.059", "O 1.542 -0.544 -1.502", "H -1.523 -0.063 -0.838", "H -2.410 -2.097 0.268", "H -1.060 -2.282 -1.763", "H -0.159 2.319 0.042", "H -1.294 0.074 2.855", "H 1.023 2.615 -1.913", "H 0.795 1.110 -1.627", "H -1.296 1.090 1.686", "H -0.998 3.259 0.953", "H 2.489 -0.390 -1.351", "H 1.508 -1.076 -2.315"], "intermediate 2": ["F -1.332 -0.303 1.025", "Ge 0.032 0.704 1.615", "F -0.412 2.405 1.330", "F -0.743 0.769 3.282", "Si 2.191 -0.120 2.252", "O -1.834 -1.089 -1.604", "O 0.904 -1.528 -1.618", "O 0.663 0.815 -0.378", "O -1.205 1.569 -2.121", "H 2.634 -1.051 1.192", "H 2.056 -0.789 3.563", "H 3.066 1.072 2.328", "H -2.609 -1.640 -1.795", "H 0.858 -0.078 -0.793", "H 1.159 -2.272 -1.051", "H -0.072 -1.602 -1.720", "H -0.014 1.226 -0.993", "H -1.843 -0.935 -0.639", "H -1.884 2.172 -1.782", "H -1.615 0.675 -2.091"], "saddle 3": ["F -1.572 -2.370 1.798", "Ge -1.146 -1.160 0.562", "F -2.437 -1.846 -0.542", "F 0.430 -0.833 1.440", "Si 0.407 -2.316 -1.214", "O -1.965 0.376 0.828", "O 1.656 1.932 -0.016", "O 0.114 0.565 -1.715", "O -0.435 2.391 1.767", "H -0.171 -2.526 -2.554", "H 0.139 -3.457 -0.307", "H 1.836 -1.948 -1.211", "H 2.127 2.695 -0.388", "H -1.379 1.076 1.229", "H -0.130 2.272 2.679", "H 2.350 1.355 0.345", "H -0.142 -0.647 -1.024", "H 0.685 1.114 -1.100", "H 0.372 2.296 1.212", "H -0.739 1.030 -1.790"]}, "run_times": ["search by a learned potential (OrbMol-v2) plus a model of solvation, 3 runs (12 to 20 atoms): 287 to 922 s each on 16 vCPUs (AMD EPYC, Intel Xeon).", "convergence of saddles, with the descents to their ends, by B3LYP-D4 in C-PCM water, in PySCF, 6 runs (20 atoms): 353 to 756 s each on 8 vCPUs (AMD EPYC).", "relaxation of the lowest candidates by B3LYP-D4 in C-PCM water, in PySCF, 5 runs (20 atoms): 235 to 354 s each on 8 vCPUs (AMD EPYC, Intel Xeon).", "vibrations by B3LYP-D4 in C-PCM water, in PySCF, 8 runs (20 atoms): 325 to 438 s each on 16 vCPUs (AMD EPYC, Intel Xeon).", "def2-TZVPD single points in PySCF, in four functionals in SMD water, and in ωB97M-V also in C-PCM and a vacuum, 15 runs (3 to 20 atoms): 18 to 1,128 s each on 4 vCPUs (AMD EPYC, Intel Xeon).", "search by a learned potential (OrbMol-v2) plus a model of solvation, 4 runs (3 to 8 atoms): 10 to 167 s each on 4 vCPUs (AMD EPYC).", "relaxation of the lowest candidates by B3LYP-D4 in C-PCM water, in PySCF, 5 runs (3 to 12 atoms): 15 to 133 s each on 4 vCPUs (AMD EPYC).", "vibrations by B3LYP-D4 in C-PCM water, in PySCF, 5 runs (3 to 12 atoms): 7 to 235 s each on 4 vCPUs (AMD EPYC, Intel Xeon)."]}